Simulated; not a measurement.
{"what": "The least recoil energy that knocks Ni off a surface, as in sputtering and in the ion step of plasma atomic layer etching", "surface": "bare Ni(100)", "kick": "It's given to the Ni atom, along the outward normal.", "series": "Other records change the material, its ending, the modifier, its coverage, the kicked atoms or the angle.", "method": "Born–Oppenheimer molecular dynamics in plane-wave PAW DFT, with r²SCAN in VASP, a cutoff of 400 eV and no dipole correction. It has a shifted 2×2 mesh, Gaussian smearing of 0.2 eV, whose free energy it follows, and the PAW file Ni.", "search": "The kicked atoms are given one common velocity, and the rest start still, at 0 K. Velocity Verlet moves them on VASP's forces, with no thermostat and a time step that keeps each move under about 0.1 Å. As bonds stretch, the electrons are solved again from spin-polarised starts, and a lower state is taken. A trial near the threshold then goes back to about where that state became the lower. The energy that it still gains is added to the outward motion of the kicked atoms and their ligands. A trial ends once the leading atom has turned back, or has come clear, with whatever it carries, by 2.5 Å more than the covalent radii's sum and at least 4 Å, or by 0.8 Å less once it's over the whole slab and pulled by under 0.2 eV/Å. One that does neither in 1.6 ps or 700 steps, or that nears the slab's next image, counts as not leaving. One that is clear counts as leaving if it has energy to spare. That is its kinetic energy along the normal, less the binding that remains and the numerical drift of the total energy, of which a hot molecule, or one with atoms that weren't kicked, is charged only its rise's share. The binding comes from the slab and the fragment calculated apart, each neutral and as it stands. Kicks are tried until one that takes it off and one that doesn't lie within 6%. That assumes that a stronger kick never does less, which can fail where the atom runs into others or can take them with it. Where that seemed likely, a weaker kick was tried too.", "limits": "This is one site and one direction, and counts only the first flight. What leaves is taken to be neutral, and the electrons stay in their lowest state that was found. Their total spin is free to change, which a real flight may be too quick for, and would then cost more. There are no vibrations, which would spread the threshold, and no spin–orbit coupling, which would lower it for a heavy open-shell atom. It isn't the ion energy at which sputtering begins, since an ion passes on only part of its energy, and that has to be turned outwards.", "check_against_measurements": "Three thresholds in r²SCAN were checked against electron-beam damage. A threshold's largest part is the energy to free an atom, which was checked by 24 elements' cohesive energies, without zero-point or spin–orbit terms. In r²SCAN those are a mean of 0.36 eV (6%) off, and the differences between elements 0.51 eV (25%), of which 94% have the right sign. The three thresholds meet the marks that were set beforehand, but those differences miss theirs, of 20%, so a comparison between elemental solids is rough. Ni's own cohesive energy is 4.64 eV, 4.4% over the measured one (Kittel, 2005).", "slab": "Ni₈₀, over 96 Å². The slab was cut from the bulk crystal, with 5 atomic layers. The lowest 2 are held at the bulk's places. Its lattice is r²SCAN+rVV10's, from our DFT code. Its free atoms were relaxed in r²SCAN in VASP, to a largest force of 0.03 eV/Å. The relaxation was local, and in this one cell, so it can miss a reconstruction of the real face.", "threshold_in_r²SCAN": {"eV": 5.76, "between_eV": [5.609, 5.917], "found": "as the middle of those two kicks, to within 2.7%", "the_Ni_leaves_just_above_it_as": "Ni", "ratio_to_the_frozen_removal_energy": 1.11}, "the_kicked_atoms": {"about": "In r²SCAN, before the kick. Bonds are judged by distance, up to 1.25 times the covalent radii's sum, but none is counted between a compound's cations, and only one for an H on a non-metal. Bader's charges scatter by about 0.1 e between like atoms.", "kicked_mass_Da": 58.7, "depth_of_the_Ni_under_the_highest_atom_Å": 0.0, "bonds_to_the_rest_Å": {"Ni–Ni": [2.41, 2.41, 2.41, 2.41, 2.45, 2.45, 2.45, 2.45]}, "Bader_charges_e": {"the_kicked_Ni": -0.01, "mean_of_the_atoms_that_hold_it": {"Ni": 0.0}}, "the_slab's_moment_μB": 56.4}, "frozen_removal_energy": {"about": "The energy to take the kicked atoms far away with every atom frozen, theirs and the slab's, as single points on the r²SCAN structure. The slab and the free atoms are each neutral, and each the lowest that a few starting spins led to. The other methods start from r²SCAN's electronic states, and only rVV10 has long-range dispersion. Nothing relaxes, so it's more than a desorption energy.", "eV": {"r²SCAN": 5.19, "r²SCAN+rVV10": 5.46, "PBEsol": 6.21, "RPBE": 4.58}, "the_methods": "agree that it costs energy", "spread_eV": 1.64, "spread_%_of_r²SCAN's": 31.5, "moments_in_r²SCAN_μB": {"free Ni": 2, "the slab that is left": 56.13}, "note": "The slab that is left has 49.2 μB in PBEsol and 49.3 μB in RPBE."}, "trials_in_r²SCAN": [{"kick_eV": 5.609, "outcome": "the Ni turned back", "after_fs": 352, "steps_calculated": 78, "highest_rise_Å": 4.06, "drift_of_the_total_energy_%_of_the_kick": -0.8}, {"kick_eV": 5.917, "outcome": "Ni leaves", "after_fs": 197, "steps_calculated": 55, "highest_rise_Å": 4.42, "binding_that_remains_eV": 0.23, "spare_eV": 0.25, "drift_of_the_total_energy_%_of_the_kick": -3.2}, {"kick_eV": 7.566, "outcome": "Ni leaves", "after_fs": 127, "steps_calculated": 50, "highest_rise_Å": 4.44, "kinetic_energy_along_the_normal_eV": 2.0, "binding_that_remains_eV": 0.2, "spare_eV": 2.01, "drift_of_the_total_energy_%_of_the_kick": -2.9}], "the_slowest_flight_that_left": {"about": "In r²SCAN, after the kick of 5.917 eV. The rise, the kinetic energy and the pull are along the normal, for the centre of mass of the kicked atoms with any ligands that hung on them, less any that have broken away. Their moment is that within the PAW spheres, which hold only part of it.", "columns": ["fs", "rise_Å", "kinetic_energy_eV", "the_cell's_potential_energy_eV", "pull_back_eV_per_Å", "moment_μB"], "rows": [[13.44, 0.58, 5.3, 0.6, 1.47, 1.03], [24.53, 1.03, 4.56, 1.33, 1.81, 1.11], [39.15, 1.56, 3.56, 2.27, 2.02, 1.19], [53.02, 2.0, 2.71, 3.04, 1.79, 1.28], [72.6, 2.54, 1.83, 3.85, 1.49, 1.42], [96.83, 3.07, 1.16, 4.53, 1.02, 1.53], [121.89, 3.51, 0.76, 4.99, 0.77, 1.6], [162.04, 4.05, 0.42, 5.3, 0.47, 1.6]], "hardest_pull_eV_per_Å": 2.02, "at_a_rise_of_Å": 1.47, "as_Ni_comes_clear": {"angle_from_the_normal_deg": 2, "kinetic_energy_of_its_sideways_motion_eV": 0.0, "kinetic_energy_of_the_slab_eV": 0.22, "largest_move_of_an_atom_of_the_slab_Å": 0.17}}, "least_energy_of_a_particle_that_could_give_the_kick": {"about": "By the kinematics of one elastic head-on collision, from the r²SCAN threshold. They hold only for one direct hit from behind the atom, as by an electron that has crossed a thin foil, and aren't thresholds for a plasma's ions.", "an_ion_eV": {"He": 24.1, "Ne": 7.57, "Ar": 5.98, "Kr": 5.95, "Xe": 6.75}, "an_electron_keV": 136.0}, "tests_of_the_method": {"The frozen removal energy in r²SCAN on a shifted 4×4 mesh": {"eV": 5.22, "difference_eV": 0.03, "difference_%": 0.6}}, "structure": {"about": "In Å, with atoms counted from 0.", "cell": [[9.801, 0.0, 0.0], [0.0, 9.801, 0.0], [0.0, 0.0, 20.9]], "symbols": ["Ni", "Ni", "Ni", "Ni", "Ni", "Ni", "Ni", "Ni", "Ni", "Ni", "Ni", "Ni", "Ni", "Ni", "Ni", "Ni", "Ni", "Ni", "Ni", "Ni", "Ni", "Ni", "Ni", "Ni", "Ni", "Ni", "Ni", "Ni", "Ni", "Ni", "Ni", "Ni", "Ni", "Ni", "Ni", "Ni", "Ni", "Ni", "Ni", "Ni", "Ni", "Ni", "Ni", "Ni", "Ni", "Ni", "Ni", "Ni", "Ni", "Ni", "Ni", "Ni", "Ni", "Ni", "Ni", "Ni", "Ni", "Ni", "Ni", "Ni", "Ni", "Ni", "Ni", "Ni", "Ni", "Ni", "Ni", "Ni", "Ni", "Ni", "Ni", "Ni", "Ni", "Ni", "Ni", "Ni", "Ni", "Ni", "Ni", "Ni"], "positions": [[1.225, 1.225, 2.0], [1.225, 3.675, 2.0], [1.225, 6.126, 2.0], [1.225, 8.576, 2.0], [3.675, 1.225, 2.0], [3.675, 3.675, 2.0], [3.675, 6.126, 2.0], [3.675, 8.576, 2.0], [6.126, 1.225, 2.0], [6.126, 3.675, 2.0], [6.126, 6.126, 2.0], [6.126, 8.576, 2.0], [8.576, 1.225, 2.0], [8.576, 3.675, 2.0], [8.576, 6.126, 2.0], [8.576, 8.576, 2.0], [2.45, 2.45, 3.733], [2.45, 4.901, 3.733], [2.45, 7.351, 3.733], [2.45, 0.0, 3.733], [4.901, 2.45, 3.733], [4.901, 4.901, 3.733], [4.901, 7.351, 3.733], [4.901, 0.0, 3.733], [7.351, 2.45, 3.733], [7.351, 4.901, 3.733], [7.351, 7.351, 3.733], [7.351, 0.0, 3.733], [0.0, 2.45, 3.733], [0.0, 4.901, 3.733], [0.0, 7.351, 3.733], [0.0, 0.0, 3.733], [3.675, 3.676, 5.476], [3.675, 6.126, 5.476], [3.675, 8.576, 5.476], [3.675, 1.225, 5.476], [6.126, 3.675, 5.476], [6.126, 6.126, 5.476], [6.126, 8.576, 5.476], [6.126, 1.225, 5.476], [8.576, 3.676, 5.476], [8.576, 6.126, 5.476], [8.576, 8.576, 5.476], [8.576, 1.225, 5.476], [1.225, 3.675, 5.476], [1.225, 6.126, 5.476], [1.225, 8.576, 5.476], [1.225, 1.225, 5.476], [4.9, 4.901, 7.23], [4.901, 7.351, 7.228], [4.901, 0.0, 7.23], [4.9, 2.45, 7.228], [7.351, 4.901, 7.228], [7.351, 7.351, 7.227], [7.351, 0.0, 7.228], [7.351, 2.45, 7.227], [0.0, 4.901, 7.23], [0.0, 7.351, 7.228], [0.0, 0.0, 7.23], [0.0, 2.45, 7.228], [2.45, 4.901, 7.228], [2.45, 7.351, 7.227], [2.45, 0.0, 7.228], [2.45, 2.45, 7.227], [6.126, 6.126, 8.905], [6.126, 8.575, 8.906], [6.126, 1.226, 8.905], [6.126, 3.675, 8.905], [8.575, 6.126, 8.905], [8.576, 8.575, 8.905], [8.575, 1.226, 8.906], [8.576, 3.675, 8.905], [1.226, 6.126, 8.905], [1.226, 8.575, 8.906], [1.226, 1.226, 8.905], [1.226, 3.675, 8.905], [3.675, 6.126, 8.906], [3.675, 8.576, 8.905], [3.675, 1.226, 8.906], [3.675, 3.675, 8.905]], "held_atoms": [0, 1, 2, 3, 4, 5, 6, 7, 8, 9, 10, 11, 12, 13, 14, 15, 16, 17, 18, 19, 20, 21, 22, 23, 24, 25, 26, 27, 28, 29, 30, 31], "kicked_atoms": [64], "direction_of_the_kick": [0, 0, 1], "moves_of_over_0.2_Å_by_the_end_of_the_trial_at_5.917_eV": {"Ni 64": [0.0, -0.04, 4.42]}}, "run_times": ["r²SCAN relaxation in VASP (80 atoms): 1,221 s on 32 vCPUs (AMD EPYC).", "single point in VASP (r²SCAN), 6 runs (79 to 80 atoms): 1,299 to 4,218 s each on 32 vCPUs (AMD EPYC, Intel Xeon).", "single points of a free atom or molecule in VASP, in several spin states (r²SCAN) (1 atoms): 456 s on 16 vCPUs (AMD EPYC).", "a leg of a r²SCAN trajectory in VASP, 20 runs (80 atoms): 4,441 to 20,399 s each on 32 vCPUs (AMD EPYC, Intel Xeon).", "single points in VASP (r²SCAN, r²SCAN+rVV10, PBEsol, RPBE), 2 runs (79 to 80 atoms): 2,567 to 2,675 s each on 32 vCPUs (AMD EPYC, Intel Xeon).", "single points of a free atom or molecule in VASP, in several spin states (r²SCAN, r²SCAN+rVV10, PBEsol, RPBE) (1 atoms): 834 s on 16 vCPUs (AMD EPYC).", "r²SCAN single point in VASP, with Bader's charges by critic2 (80 atoms): 735 s on 32 vCPUs (Intel Xeon)."]}